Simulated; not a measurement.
{"formula": "C10H10CoF6O5", "space_group": "P-1", "property": "orbital make-up of the electronic states", "method": {"name": "r²SCAN+rVV10, with Löwdin's projections of the states", "program": "our DFT code", "known_error": "In our tests on 61 crystals, our DFT code and VASP agreed within 0.05 eV on a centre and 1 point on a share nine times in ten, but another choice of orbitals often changes a share by 10 to 60% of itself, and typically moves a centre by 0.1 eV, or by 0.3 for an early metal's d and 0.7 for a metal's p."}, "notes": ["Our DFT code projects the states on free atoms' orbitals, made orthogonal by Löwdin's method, and our own script averages over energy, so counts and shares are approximate.", "A shell's centre is the mean energy of the middle 80% of its filled states, over all its element's atoms, and its marks are the means around their 10% and 90% points. Its count includes its share of the bonds, so a formally empty shell has one too.", "Energies are from the valence-band top, and states are counted down to −12 eV. A shell may have gaps between its marks, so its centre is a mean and needn't be a level. Weight in a distant band can pull a mark far out, and the centre too.", "The shares of the highest filled and the lowest empty state are means over any states that are degenerate with them. Those within 0.3 eV can differ, since a flatter band nearby can outweigh that state.", "The rest of the states lies in shells that aren't named, such as most elements' outer s, or in no orbital, as between the atoms. Most metals' empty p shells aren't projected on, so their neighbours' counts and shares take in part of that weight.", "The remaining notes are on the crystal's structure and ground state.", "Without a U, the gap in r²SCAN+rVV10 of a compound with moments on an open d shell can be several times too narrow.", "r²SCAN+rVV10 can choose the wrong magnetic order, or give one to a crystal that really has none."], "caution": "Some of these results are doubtful; see the notes after them.", "structure": {"cell": {"a": 7.475, "b": 9.386, "c": 9.277, "alpha": 94.72, "beta": 91.36, "gamma": 93.31}, "sites": [["Co", "2i", 0.1931, 0.0662, 0.0478], ["H", "2i", 0.0781, 0.837, 0.4422], ["H", "2i", 0.1192, 0.0163, 0.3978], ["H", "2i", 0.1919, 0.2612, 0.6363], ["H", "2i", 0.2252, 0.879, 0.3013], ["H", "2i", 0.2024, 0.7954, 0.954], ["H", "2i", 0.3236, 0.4261, 0.3723], ["H", "2i", 0.4054, 0.8375, 0.0129], ["H", "2i", 0.3859, 0.6959, 0.2277], ["H", "2i", 0.4458, 0.3997, 0.69], ["H", "2i", 0.4978, 0.5666, 0.1229], ["C", "2i", 0.0284, 0.4761, 0.2272], ["C", "2i", 0.0497, 0.1127, 0.7561], ["C", "2i", 0.1008, 0.9046, 0.3539], ["C", "2i", 0.1327, 0.3397, 0.2095], ["C", "2i", 0.1969, 0.2056, 0.7336], ["C", "2i", 0.287, 0.3352, 0.2963], ["C", "2i", 0.3473, 0.2384, 0.8256], ["C", "2i", 0.3958, 0.2182, 0.2895], ["C", "2i", 0.4375, 0.7731, 0.6093], ["C", "2i", 0.4845, 0.3505, 0.7871], ["O", "2i", 0.0327, 0.0409, 0.8677], ["O", "2i", 0.0695, 0.2486, 0.1119], ["O", "2i", 0.2791, 0.8627, 0.0154], ["O", "2i", 0.3722, 0.101, 0.2151], ["O", "2i", 0.377, 0.1812, 0.9434], ["F", "2i", 0.049, 0.5437, 0.3603], ["F", "2i", 0.0859, 0.5685, 0.1324], ["F", "2i", 0.1475, 0.5537, 0.7995], ["F", "2i", 0.2967, 0.8257, 0.6776], ["F", "2i", 0.3879, 0.6382, 0.5556], ["F", "2i", 0.4699, 0.8506, 0.4963]], "relaxed_in": "r²SCAN+rVV10", "starting_structure": "a measured one from the Crystallography Open Database"}, "values": {"filled_shells": {"Co 3d": {"electrons_per_atom": 7.2, "centre_eV": -1.85, "lower_mark_eV": -5.3, "upper_mark_eV": -0.1}, "H 1s": {"electrons_per_atom": 0.6, "centre_eV": -6.32, "lower_mark_eV": -9.6, "upper_mark_eV": -4.2}, "C 2p": {"electrons_per_atom": 2.3, "centre_eV": -6.25, "lower_mark_eV": -10.3, "upper_mark_eV": -2.2}, "O 2p": {"electrons_per_atom": 4.8, "centre_eV": -5.27, "lower_mark_eV": -9.1, "upper_mark_eV": -1.8}, "F 2p": {"electrons_per_atom": 5.0, "centre_eV": -7.16, "lower_mark_eV": -10.6, "upper_mark_eV": -5.5}}, "shares_within_0.3_eV_of_the_valence_band_top_percent": {"Co 3d": 86, "O 2p": 7, "C 2p": 5, "the rest": 1}, "shares_within_0.3_eV_of_the_conduction_band_bottom_percent": {"C 2p": 39, "Co 3d": 32, "O 2p": 22, "F 2p": 3, "the rest": 3}, "shares_of_the_highest_filled_state_percent": {"Co 3d": 85, "O 2p": 10, "C 2p": 4, "the rest": 1}, "shares_of_the_lowest_empty_state_percent": {"C 2p": 41, "Co 3d": 30, "O 2p": 22, "F 2p": 3, "the rest": 3}}, "ground_state": {"method": "r²SCAN+rVV10", "program": "our DFT code", "energy_above_hull_meV_per_atom": 258, "magnetic_order": "antiferromagnetic"}, "notes_on_the_results": {"notes": ["What a shell has below the lowest energy that is counted, as in the 2s bands of N, O and F, is left out, so its count can be short. That limit may run through a band here, so the marks and centres of C 2p and F 2p may depend on it.", "The remaining notes are on the crystal's structure and ground state.", "Its volume ends 7% smaller than in the measured structure from which it began. The calculation leaves out thermal and zero-point expansion."]}, "run_times": {"this_property": ["Our DFT code, r²SCAN+rVV10 single point with density of states (64 atoms, 36 k-points, 288-point k-mesh for the density of states, spin-polarised): 27 min on 16 vCPUs (Intel Xeon)."]}}